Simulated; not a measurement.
{"formula": "NbB2", "space_group": "P6/mmm", "property": "relaxed structure and ground state", "method": {"name": "r²SCAN", "program": "VASP 6.6.1", "in_general": "The crystal is relaxed with density functional theory in VASP, a plane-wave PAW code, using r²SCAN, a meta-GGA functional, with spin. DFT starts from a learned potential's guess (PET-MAD or PET-OMat) where that lies near the starting structure, and from the starting structure too where the guess goes far. A few collinear magnetic orders are tried wherever a moment survives, and the relaxation keeps the starting symmetry unless such an order lowers it. All this is at 0 K, for perfectly ordered crystals, without zero-point energy, spin–orbit coupling, a Hubbard U or long-range dispersion forces. VASP gives the energies, forces and stresses, and our own optimiser moves the atoms and the cell, with the stress corrected for the finite cutoff."}, "structure": {"cell": {"a": 3.103, "c": 3.322}, "sites": [["Nb", "1a", 0, 0, 0], ["B", "2d", "1/3", "2/3", 0.5]], "relaxed_in": "r²SCAN", "starting_structure": "a calculated one from the Materials Project", "before_relaxation": {"space_group": "P6/mmm", "cell": {"a": 3.111, "c": 3.345}, "sites": [["Nb", "1a", 0, 0, 0], ["B", "2d", "1/3", "2/3", 0.5]]}}, "values": {"volume_Å3_per_atom": 9.24, "density_g_per_cm3": 6.86, "formation_energy_eV_per_atom": -0.759, "cohesive_energy_eV_per_atom": 7.0, "band_gap_eV": 0.0, "magnetic_order": "none"}, "notes_on_the_results": {"notes": ["Relaxed NbB₂: space group P6/mmm, 3 atoms in the primitive cell, 9.24 Å³ per atom, 6.86 g/cm³", "Neighbours: Nb has 12 B at 2.44 Å and 8 Nb (6 at 3.10 and 2 at 3.32 Å). B has 3 B at 1.79 Å and 6 Nb at 2.44 Å.", "Formation energy: −0.759 eV per atom, from bcc Nb (space group Im-3m) and α-rhombohedral B (space group R-3m).", "Cohesive energy: 7.00 eV per atom, from free atoms. The elements' own are Nb 6.40, B 6.16. These all leave out spin–orbit coupling, which usually lowers a free atom's energy more than a bound one's, and so would probably lower the crystal's cohesive energy by up to about 0.03 eV per atom.", "Magnetism: no moments. No lower state came from starting with parallel spins.", "Band gap (r²SCAN): none, so it is a metal. The density of states at the Fermi level, averaged over about 0.1 eV, is 0.33 per eV per atom."]}, "run_times": {"this_calculation": ["VASP, r²SCAN single point, 3 runs (3 atoms, light settings): from 20 s (10×10×10 k-mesh) to 38 s (10×10×10 k-mesh, spin-polarised) on 4 vCPUs (AMD EPYC), summing to 83 s.", "The learned potential PET-OMat, finite-difference Hessian to precondition DFT's relaxation, 2 runs (3 atoms): 8 to 9 s each on 4 vCPUs (Intel Xeon).", "VASP, r²SCAN relaxation, 2 runs (3 atoms): 49 s (900 k-points, 3 steps) and 73 s (4,624 k-points, 2 steps) on 4 vCPUs.", "VASP, r²SCAN single point with band energies (3 atoms, 2,028 k-points, bands at 317 k-points): 46 s on 4 vCPUs (Intel Xeon).", "Together these used 18 vCPU-minutes."]}}